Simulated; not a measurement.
{"formula": "BaSrAs4", "space_group": "Pm", "property": "orbital make-up of the electronic states", "method": {"name": "r²SCAN+rVV10, with Löwdin's projections of the states", "program": "our DFT code", "known_error": "In our tests on 61 crystals, our DFT code and VASP agreed within 0.05 eV on a centre and 1 point on a share nine times in ten, but another choice of orbitals often changes a share by 10 to 60% of itself, and typically moves a centre by 0.1 eV, or by 0.3 for an early metal's d and 0.7 for a metal's p."}, "notes": ["Our DFT code projects the states on free atoms' orbitals, made orthogonal by Löwdin's method, and our own script averages over energy, so counts and shares are approximate.", "A shell's centre is the mean energy of the middle 80% of its filled states, over all its element's atoms, and its marks are the means around their 10% and 90% points. Its count includes its share of the bonds, so a formally empty shell has one too.", "Energies are from the Fermi level, and states are counted down to −17 eV. A shell may have gaps between its marks, so its centre is a mean and needn't be a level. Weight in a distant band can pull a mark far out, and the centre too.", "Densities of states are of both spins, and are converged to about 5%, except beside narrow peaks and in dips. Those at the Fermi level are averaged over about 0.1 eV, so beside a steep edge they take in its tail.", "The rest of the states lies in shells that aren't named, such as most elements' outer s, or in no orbital, as between the atoms. Most metals' empty p shells aren't projected on, so their neighbours' counts and shares take in part of that weight.", "The empty d shells of Ba and Sr are projected on for the shares, and not for the counts.", "The d shells of Ba and Sr are wide enough to take in part of the neighbours' states, so their weight at the Fermi level can be too high.", "These states are calculated without spin–orbit coupling, which would split Ba 5p."], "caution": "The crystal's structure or ground state is in some doubt; see the notes after the results.", "structure": {"cell": {"a": 4.727, "b": 3.887, "c": 8.944, "beta": 98.73}, "sites": [["Ba", "1a", 0, 0, 0], ["Sr", "1b", 0.194, 0.5, 0.4472], ["As", "1a", 0.4349, 0, 0.7348], ["As", "1a", 0.6603, 0, 0.3326], ["As", "1b", 0.5467, 0.5, 0.1527], ["As", "1b", 0.7519, 0.5, 0.6924]], "relaxed_in": "r²SCAN+rVV10", "starting_structure": "a calculated one from the Open Quantum Materials Database"}, "values": {"filled_shells": {"Ba 5p": {"electrons_per_atom": 6.0, "centre_eV": -13.69, "lower_mark_eV": -14.2, "upper_mark_eV": -12.4}, "As 4s": {"electrons_per_atom": 1.8, "centre_eV": -10.84, "lower_mark_eV": -13.5, "upper_mark_eV": -6.6}, "As 4p": {"electrons_per_atom": 3.8, "centre_eV": -3.01, "lower_mark_eV": -6.9, "upper_mark_eV": -1.0}}, "states_at_the_fermi_level_per_eV_per_atom": 0.065, "mean_states_per_eV_per_atom_in_ranges_from_the_fermi_level": {"−1.5 to 0 eV": 0.37, "−0.3 to 0 eV": 0.14, "0 to 0.3 eV": 0.077, "0 to 1.5 eV": 0.36}, "shares_at_the_fermi_level_percent": {"As 4p": 69, "Ba 5d": 10, "As 4s": 8, "Sr 4d": 7, "the rest": 7}, "states_at_the_fermi_level_per_eV_per_atom_of_its_element": {"Ba 5d": 0.039, "Sr 4d": 0.026, "As 4s": 0.008, "As 4p": 0.067}}, "ground_state": {"method": "r²SCAN+rVV10", "program": "our DFT code", "energy_above_hull_meV_per_atom": 35, "magnetic_order": "none"}, "notes_on_the_results": {"notes": ["Within 1.5 eV of the Fermi level the density of states, per eV and atom and averaged over about 0.1 eV, is highest (0.78) at the upper end of that range. Within 1.5 eV of the Fermi level it is lowest (0.040) at +0.05 eV.", "The remaining notes are on the crystal's structure and ground state.", "The ground state's bands, in r²SCAN+rVV10, touch or overlap only slightly, and that functional can close a real gap."]}, "run_times": {"this_property": ["Our DFT code, r²SCAN+rVV10 single point with density of states, 2 runs (6 atoms, 288 k-points, 1,904-point k-mesh for the density of states): 40 to 44 s each on 16 vCPUs (AMD EPYC).", "Of these, the runs added for the analysis of the shells (methods run: r²SCAN+rVV10) used 12 vCPU-minutes.", "Of these, the runs added for the analysis of the Fermi level (methods run: r²SCAN+rVV10) used 11 vCPU-minutes.", "A calculation may also rest on runs that weren't added for it."]}}